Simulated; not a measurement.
{"formula": "C10H20MoN2O2", "space_group": "P-1", "property": "electric field gradients and quadrupole couplings", "method": {"name": "r²SCAN+rVV10", "program": "dft", "known_error": "In our tests on 74 crystals, 83 quadrupole couplings of various elements lay typically 10% from the measured ones, and within 25% four times in five, though small ones can be far off."}, "notes": ["The gradients are for atoms at rest. Vzz is the tensor's principal value of largest size. A coupling is the size of eQVzz/h, for the isotope's tabulated quadrupole moment Q (Stone, IAEA, INDC(NDS)-0833, 2021). A site's number counts its element's sites in the structure's order.", "Our tests had no ²H, and no ¹⁴N in a molecule. Where water or a CH₃, NH₃ or NH₄ group turns, a measured coupling is an average, and can be far smaller.", "The remaining notes are on the crystal's structure and ground state.", "In a crystal of molecules, the gap in r²SCAN+rVV10 was typically 35 to 45% narrower than by G₀W₀ in our tests."], "caution": "Some of these results are doubtful; see the notes after them.", "values": {"sites": {"N1": {"Vzz_1e21_V_per_m2": 5.43, "asymmetry": 0.11, "Vzz_axis": "at 35° to its shortest bond (to C)", "isotope": "14N", "quadrupole_coupling_size_MHz": 2.68, "highest_NQR_line_MHz": 2.09}, "N2": {"Vzz_1e21_V_per_m2": 5.48, "asymmetry": 0.11, "Vzz_axis": "at 34° to its shortest bond (to C)", "isotope": "14N", "quadrupole_coupling_size_MHz": 2.71, "highest_NQR_line_MHz": 2.1}, "H1": {"Vzz_1e21_V_per_m2": 2.79, "asymmetry": 0.02, "isotope": "2H", "quadrupole_coupling_size_MHz": 0.193, "highest_NQR_line_MHz": 0.145}, "H2": {"Vzz_1e21_V_per_m2": 2.77, "asymmetry": 0.04, "isotope": "2H", "quadrupole_coupling_size_MHz": 0.191, "highest_NQR_line_MHz": 0.145}, "H3": {"Vzz_1e21_V_per_m2": 2.82, "asymmetry": 0.02, "isotope": "2H", "quadrupole_coupling_size_MHz": 0.195, "highest_NQR_line_MHz": 0.147}, "H4": {"Vzz_1e21_V_per_m2": 2.79, "asymmetry": 0.03, "isotope": "2H", "quadrupole_coupling_size_MHz": 0.193, "highest_NQR_line_MHz": 0.146}, "H5": {"Vzz_1e21_V_per_m2": 2.78, "asymmetry": 0.03, "isotope": "2H", "quadrupole_coupling_size_MHz": 0.192, "highest_NQR_line_MHz": 0.145}, "H6": {"Vzz_1e21_V_per_m2": 2.75, "asymmetry": 0.01, "isotope": "2H", "quadrupole_coupling_size_MHz": 0.19, "highest_NQR_line_MHz": 0.143}, "H7": {"Vzz_1e21_V_per_m2": 2.84, "asymmetry": 0.03, "isotope": "2H", "quadrupole_coupling_size_MHz": 0.196, "highest_NQR_line_MHz": 0.149}, "H8": {"Vzz_1e21_V_per_m2": 2.8, "asymmetry": 0.02, "isotope": "2H", "quadrupole_coupling_size_MHz": 0.193, "highest_NQR_line_MHz": 0.146}, "H9": {"Vzz_1e21_V_per_m2": 2.76, "asymmetry": 0.03, "isotope": "2H", "quadrupole_coupling_size_MHz": 0.191, "highest_NQR_line_MHz": 0.145}, "H10": {"Vzz_1e21_V_per_m2": 2.81, "asymmetry": 0.03, "isotope": "2H", "quadrupole_coupling_size_MHz": 0.194, "highest_NQR_line_MHz": 0.147}, "H11": {"Vzz_1e21_V_per_m2": 2.76, "asymmetry": 0.02, "isotope": "2H", "quadrupole_coupling_size_MHz": 0.191, "highest_NQR_line_MHz": 0.144}, "H12": {"Vzz_1e21_V_per_m2": 2.68, "asymmetry": 0.04, "isotope": "2H", "quadrupole_coupling_size_MHz": 0.185, "highest_NQR_line_MHz": 0.141}, "H13": {"Vzz_1e21_V_per_m2": 2.81, "asymmetry": 0.02, "isotope": "2H", "quadrupole_coupling_size_MHz": 0.194, "highest_NQR_line_MHz": 0.147}, "H14": {"Vzz_1e21_V_per_m2": 2.76, "asymmetry": 0.01, "isotope": "2H", "quadrupole_coupling_size_MHz": 0.191, "highest_NQR_line_MHz": 0.144}, "H15": {"Vzz_1e21_V_per_m2": 2.81, "asymmetry": 0.02, "isotope": "2H", "quadrupole_coupling_size_MHz": 0.194, "highest_NQR_line_MHz": 0.147}, "H16": {"Vzz_1e21_V_per_m2": 2.89, "asymmetry": 0.05, "isotope": "2H", "quadrupole_coupling_size_MHz": 0.2, "highest_NQR_line_MHz": 0.152}, "H17": {"Vzz_1e21_V_per_m2": 2.61, "asymmetry": 0.03, "isotope": "2H", "quadrupole_coupling_size_MHz": 0.18, "highest_NQR_line_MHz": 0.137}, "H18": {"Vzz_1e21_V_per_m2": 2.74, "asymmetry": 0.03, "isotope": "2H", "quadrupole_coupling_size_MHz": 0.189, "highest_NQR_line_MHz": 0.144}, "H19": {"Vzz_1e21_V_per_m2": 2.82, "asymmetry": 0.02, "isotope": "2H", "quadrupole_coupling_size_MHz": 0.195, "highest_NQR_line_MHz": 0.147}, "H20": {"Vzz_1e21_V_per_m2": 2.81, "asymmetry": 0.03, "isotope": "2H", "quadrupole_coupling_size_MHz": 0.194, "highest_NQR_line_MHz": 0.147}, "Mo": {"Vzz_1e21_V_per_m2": 30.1, "asymmetry": 0.57, "isotope": "95Mo", "quadrupole_coupling_size_MHz": 16.0, "highest_NQR_line_MHz": 4.54}, "C1": {"Vzz_1e21_V_per_m2": 0.39, "asymmetry": 0.05}, "C2": {"Vzz_1e21_V_per_m2": 2.05, "asymmetry": 0.38}, "C3": {"Vzz_1e21_V_per_m2": -0.4, "asymmetry": 0.72}, "C4": {"Vzz_1e21_V_per_m2": 0.59, "asymmetry": 0.36}, "C5": {"Vzz_1e21_V_per_m2": 1.88, "asymmetry": 0.29}, "C6": {"Vzz_1e21_V_per_m2": 2.79, "asymmetry": 0.81}, "C7": {"Vzz_1e21_V_per_m2": 0.29, "asymmetry": 0.91}, "C8": {"Vzz_1e21_V_per_m2": 2.04, "asymmetry": 0.32}, "C9": {"Vzz_1e21_V_per_m2": 0.73, "asymmetry": 0.62}, "C10": {"Vzz_1e21_V_per_m2": 0.79, "asymmetry": 0.82}, "O1": {"Vzz_1e21_V_per_m2": -10.6, "asymmetry": 0.87, "isotope": "17O", "quadrupole_coupling_size_MHz": 6.58, "highest_NQR_line_MHz": 1.78}, "O2": {"Vzz_1e21_V_per_m2": -10.7, "asymmetry": 0.86, "isotope": "17O", "quadrupole_coupling_size_MHz": 6.64, "highest_NQR_line_MHz": 1.8}}}, "structure": {"cell": {"a": 8.101, "b": 8.866, "c": 9.364, "alpha": 68.63, "beta": 76.44, "gamma": 66.1}, "sites": [["N", "2i", 0.1643, 0.1976, 0.394], ["N", "2i", 0.2177, 0.0052, 0.6337], ["H", "2i", 0.0453, 0.5439, 0.374], ["H", "2i", 0.0865, 0.4908, 0.7291], ["H", "2i", 0.0669, 0.6192, 0.1704], ["H", "2i", 0.0736, 0.3092, 0.0974], ["H", "2i", 0.0757, 0.0691, 0.9028], ["H", "2i", 0.159, 0.7598, 0.9063], ["H", "2i", 0.2406, 0.1682, 0.8323], ["H", "2i", 0.2338, 0.413, 0.0147], ["H", "2i", 0.2771, 0.9792, 0.9938], ["H", "2i", 0.3069, 0.1854, 0.1068], ["H", "2i", 0.3003, 0.3552, 0.5287], ["H", "2i", 0.3257, 0.3479, 0.2669], ["H", "2i", 0.3527, 0.591, 0.2373], ["H", "2i", 0.3474, 0.6696, 0.7831], ["H", "2i", 0.3811, 0.6862, 0.9565], ["H", "2i", 0.4394, 0.153, 0.6386], ["H", "2i", 0.4519, 0.9158, 0.7458], ["H", "2i", 0.5074, 0.5409, 0.3683], ["H", "2i", 0.4838, 0.2176, 0.4387], ["H", "2i", 0.4904, 0.7158, 0.1933], ["Mo", "2i", 0.0253, 0.9117, 0.6072], ["C", "2i", 0.0468, 0.5136, 0.2704], ["C", "2i", 0.1947, 0.3411, 0.2639], ["C", "2i", 0.2036, 0.3097, 0.112], ["C", "2i", 0.2216, 0.0437, 0.8825], ["C", "2i", 0.2498, 0.1385, 0.5205], ["C", "2i", 0.268, 0.7692, 0.3648], ["C", "2i", 0.2989, 0.7507, 0.8594], ["C", "2i", 0.3079, 0.931, 0.7754], ["C", "2i", 0.3748, 0.2199, 0.5325], ["C", "2i", 0.415, 0.6461, 0.2877], ["O", "2i", 0.1793, 0.9175, 0.2802], ["O", "2i", 0.2349, 0.7236, 0.511]], "relaxed_in": "r²SCAN+rVV10", "starting_structure": "a measured one from the Crystallography Open Database"}, "ground_state": {"method": "r²SCAN+rVV10", "program": "dft", "energy_above_hull_meV_per_atom": 113, "magnetic_order": "none"}, "notes_on_the_results": {"notes": ["By Löwdin's projections, N1's p orbital along the axis of Vzz holds 1.13 electrons, and the two across it 1.45 each on average; N2's p orbital along the axis of Vzz holds 1.13 electrons, and the two across it 1.45 each on average. These counts move charge from anions to cations, so they compare only between sites with like neighbours, and to about 0.03 electron. In our tests such counts followed large changes of a gradient, but not always those of about 10%.", "Where the asymmetry is near 1, Vzz's sign and axis say little.", "The remaining notes are on the crystal's structure and ground state.", "Its volume ends 6% smaller than in the measured structure from which it began. The calculation leaves out thermal and zero-point expansion."]}, "run_times": {"this_property": ["r²SCAN+rVV10 single point with electric field gradients (70 atoms, 80 k-points): 28 s on 16 vCPUs (AMD EPYC).", "r²SCAN+rVV10 single point (70 atoms, 80 k-points): 46 s on 16 vCPUs (AMD EPYC).", "Together these used 20 vCPU-minutes."]}}